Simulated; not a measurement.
{"property": "XPS core-level shifts at a defect", "host": "zinc-blende GaAs", "formula": "GaAs", "space_group": "F-43m", "defect": "C on a site of As next to an interstitial H", "symbol": "C_As–H_i(0)", "charge": 0, "series": ["Core-level shifts of C in zinc-blende GaAs", "Core-level shifts of the host's atoms around a guest on a site of As next to an interstitial H in zinc-blende GaAs"], "method": "Every value is calculated by DFT, and not measured, in the plane-wave PAW program VASP 6.6.1. The cell has 216 sites, on a lattice from r²SCAN in our DFT code, with one mean-value k-point, a cutoff of 410 eV, a finer grid for the density than usual and the PAW files As_GW, C, Ga_GW and H. The Ga that gets a hole has Ga_d_GW instead, whose d shell is in the valence, both with the hole and without, but not in the relaxation or the table of atoms. The start is the lowest state of this charge in an earlier search of many sites, shapes and spins, in r²SCAN and HSE06. Its relaxation is in the meta-GGA r²SCAN, as a closed shell. That state's bonds, charges and core levels are used to choose at most three atoms, within 5.5 Å of the defect. On that structure, r²SCAN, the screened hybrid HSE06 and the GGA PBEsol give each one's binding energy as the difference of two total energies (ΔSCF), without and with a whole core hole. Its electron leaves the cell, the valence electrons relax, and the atoms and the other core electrons are held. The hole has no spin, and there is no spin–orbit coupling. Such an energy holds a constant of the PAW file, so only its shift is given, from a reference in the same supercell. Our own code aligns each cell with the perfect one by its far atoms' core levels, and takes out the potential of a charged defect's images, as Kumagai and Oba's point charges (Phys. Rev. B 89, 195205) in the crystal's calculated static permittivity. Bader charges are from critic2, with the smooth valence density summed in the whole density's basins, so they can differ from all-electron ones. The warm-ups start from neutral atoms' density, which in a charged cell draws a harmless warning from VASP's mixer (BRMIX).", "definitions": "A positive shift is to a higher binding energy. It's that between two peaks of one sample, with one Fermi level, in the limit of few defects. A defect that moves the Fermi level also moves all the peaks together, which isn't counted. A charged defect's own potential is counted, with no screening by free carriers or by a nearby defect of the other sign. The initial-state part is from the Kohn–Sham core level in the ground state, and the screening part is the rest, which is negative where the electrons screen the hole better than at the reference. The final state is the one that an SCF with a closed shell reached, and there are no satellites, widths or intensities. Few atoms lie beside a dilute defect, so a shift doesn't show that its peak could be seen. A small v is a vacancy.", "lab_check": "This method missed its lab check, whose mark was a mean miss of 25%. On 36 shifts of a host's atom with one or two known bonds changed, r²SCAN's mean miss was 0.63 eV, or 56% of the measured shifts' mean size (59% in HSE06 and 52% in PBEsol). Of the 34 that were measured at 0.3 eV or more, it gave 33 the right sign and 1 almost no shift, but it gave the smaller shift of Si–H in silicon the wrong sign. All are lines of O, C, Si, Ge or As, so no metal's line was checked, and none was measured at a lone defect in a bulk crystal. They are of the same bond at a surface, at an interface or in a film, where its strain, screening and charge differ. Our shift was too large in 13 of the 14 where our defect was charged (mostly O–H), and too small in 15 of the 22 where it was neutral. On 6 shifts between two forms of a guest, mostly in heavily doped or implanted samples, r²SCAN's mean miss was 2.55 eV (89%), with every sign right. Most of that miss is from two shifts in SiO₂ between forms of opposite charge, which it made about 2.5 times too large.", "known_error": "In our tests in r²SCAN, a cell about twice as large moved 35 shifts at 16 charged defects by a mean 0.02 eV (1.5% of their mean size) and at most 0.08, and 12 shifts at 6 neutral ones by a mean 0.04 eV (6%) and at most 0.15, at a deep defect in silicon. A cutoff of 600 eV with harder PAW files for the light elements moved 20 shifts by a mean 0.01 eV (0.7%). Like atoms' core levels in the perfect cells differ by up to 0.04 eV, and mostly by under 0.01, so a shift of under 0.1 eV means little. Searching 61 defects again, with three times the random moves, found a lower state at 7 of their 183 stable charges (4%).", "notes": ["H has no core level.", "With one k-point, atoms that should be alike beside a deep defect in silicon can differ in their places and shifts, and the most shifted of them is the one given. This host's narrow gap probably gives it the same error.", "This PAW file for As freezes the shallow 3d shell that holds the hole, which can put its shifts off, above all beside O or F. "], "lines": [{"line": "C 1s", "atom": "C1", "which": "the defect's own C", "neighbours_in_r²SCAN": "1 H at 1.11 Å and 3 Ga at 2.03 to 2.04 Å", "Bader_charge_in_r²SCAN_e": -0.9, "against": "the line of C_As(-1) in the same crystal", "shift_eV": {"r²SCAN": 0.32, "HSE06": 0.3, "PBEsol": 0.23}, "agreement_between_methods": "The three methods agree on the sign. They span 0.09 eV, or 32% of their mean size.", "parts_in_r²SCAN_eV": {"initial_state": 0.04, "screening": 0.28}, "alignment_and_images_included_in_r²SCAN_eV": 0.18, "reference_sites_in_r²SCAN": [{"neighbours": "4 Ga at 2.05 Å", "Bader_charge_e": -1.24}]}, {"line": "Ga 2p", "atom": "Ga5", "which": "the Ga whose bonds the defect changes most, or one of several such, which is on or near a site of its own, 2.0 Å from the nearest part of the defect", "neighbours_in_r²SCAN": "1 C at 2.04 Å and 3 As at 2.47 to 2.52 Å", "Bader_charge_in_r²SCAN_e": 0.83, "against": "the line of Ga in the perfect crystal", "shift_eV": {"r²SCAN": -0.14, "HSE06": -0.14, "PBEsol": -0.13}, "agreement_between_methods": "The three methods agree on the sign. They span 0.01 eV, or 7% of their mean size.", "parts_in_r²SCAN_eV": {"initial_state": -0.23, "screening": 0.09}, "alignment_and_images_included_in_r²SCAN_eV": -0.02, "reference_sites_in_r²SCAN": [{"neighbours": "4 As at 2.45 Å", "Bader_charge_e": 0.67}]}, {"line": "As 3d", "atom": "As7", "which": "of the As at and around the defect, the one with the largest initial-state shift, which is on or near a site of its own, 3.5 Å from the nearest part of the defect", "neighbours_in_r²SCAN": "4 Ga at 2.40 to 2.48 Å", "Bader_charge_in_r²SCAN_e": -0.66, "against": "the line of As in the perfect crystal", "shift_eV": {"r²SCAN": 0.2, "HSE06": 0.2, "PBEsol": 0.17}, "agreement_between_methods": "The three methods agree on the sign. They span 0.03 eV, or 16% of their mean size.", "parts_in_r²SCAN_eV": {"initial_state": 0.2, "screening": 0.0}, "alignment_and_images_included_in_r²SCAN_eV": -0.02, "reference_sites_in_r²SCAN": [{"neighbours": "4 Ga at 2.45 Å", "Bader_charge_e": -0.67}]}], "structure_in_r²SCAN": {"shape": "One C lies 0.32 Å from a 4-fold site of As, with 1 H at 1.11 Å and 3 Ga at 2.03 to 2.04 Å. One H lies between the sites, with 1 C at 1.11 Å and 4 Ga at 2.17 to 2.55 Å. Those two atoms are 1.11 Å apart.", "largest_force_eV_per_Å": 0.03, "triplet_above_the_closed_shell_at_this_structure_and_k_point_eV": 1.51, "nearest_and_most_shifted_atoms": {"columns": "atom, x, y and z (Å from the defect's middle), Bader charge (e), and initial-state shift (eV; As 3d, C 1s and Ga 2p) from its own site in the perfect crystal, or for one of the defect's own atoms from its reference. The initial-state shifts of Ga are rough here, with the d shell frozen, which has moved them by up to 0.6 eV, or more than their size", "rows": ["C1 0.320 0.325 0.320 -0.90 +0.04", "H2 -0.320 -0.324 -0.320 -0.11 –", "Ga3 1.416 1.419 -0.999 +0.83 -0.21", "Ga4 -0.999 1.419 1.416 +0.83 -0.21", "Ga5 1.417 -0.994 1.417 +0.83 -0.21", "Ga6 -1.580 -1.571 -1.580 +0.64 +0.68", "As7 0.166 -2.736 -2.740 -0.66 +0.20", "As8 -2.740 -2.736 0.166 -0.66 +0.20", "As9 -2.742 0.174 -2.742 -0.66 +0.20", "As10 2.960 0.157 2.960 -0.68 -0.13", "As11 0.150 2.966 2.959 -0.68 -0.12", "As12 2.960 2.966 0.150 -0.68 -0.12", "As13 0.162 -2.603 2.897 -0.67 -0.06", "As14 2.897 -2.603 0.162 -0.67 -0.06", "As15 -2.609 0.167 2.896 -0.67 -0.06", "As16 2.896 0.167 -2.609 -0.67 -0.06"]}, "references": {"C_As(-1)": "One C lies on a 4-fold site of As, with 4 Ga at 2.05 Å."}, "primitive_cell_Å": ["2.8340 -2.8341 0.0000", "-2.8340 0.0000 -2.8340", "2.8340 2.8341 0.0000"], "supercell_matrix": [[3, 6, 3], [3, 0, 3], [3, 0, -3]], "nearest_image_Å": 17}, "run_times": ["r²SCAN relaxation in VASP, with core levels and a triplet's single point, 2 runs (216 to 217 atoms): 997 to 1,590 s each on 16 vCPUs (AMD EPYC).", "r²SCAN relaxation of the perfect cell in VASP, with core levels (216 atoms): 655 s on 16 vCPUs (AMD EPYC).", "r²SCAN single point in VASP, and its Bader charges in critic2, 3 runs (216 to 217 atoms): 688 to 1,164 s each on 16 vCPUs (AMD EPYC).", "r²SCAN single points without a core hole and with each, in VASP, from a semilocal warm-up, 5 runs (216 to 217 atoms): 730 to 2,238 s each on 16 vCPUs (AMD EPYC).", "HSE06 single point without a core hole, in VASP, from a semilocal warm-up, 5 runs (216 to 217 atoms): 1,531 to 2,864 s each on 16 vCPUs (AMD EPYC, Intel Xeon).", "HSE06 single point with a core hole, in VASP, from a semilocal warm-up, 6 runs (216 to 217 atoms): 1,613 to 2,620 s each on 16 vCPUs (AMD EPYC, Intel Xeon).", "PBEsol single points without a core hole and with each, in VASP, from a semilocal warm-up, 5 runs (216 to 217 atoms): 564 to 839 s each on 16 vCPUs (AMD EPYC, Intel Xeon).", "PBEsol single point without a core hole, in VASP, from a semilocal warm-up (216 atoms): 140 s on 16 vCPUs (Intel Xeon)."]}